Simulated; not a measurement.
{"series": "On fluorinated β-Ga₂O₃(010), with 11.6 F per nm², Si(CH₃)₃L hands one L to one Ga atom, and leaves with one of the surface's halogen atoms", "what_changes": "the ligand L", "about": "These values are gathered from the members' own records, and the series may have further members that aren't given here. A pair of members is compared in the methods that have both. The methods disagree on it if two put it in opposite orders, each by more than any stated margin, and it's otherwise too close to tell if one is within that margin. Signs are counted likewise. A percentage is null where the mean size is within the margin. Agreement between methods doesn't show that they're right.", "quantities": [{"quantity": "the barrier from the lowest earlier minimum on the surface to the saddle, in eV", "methods_and_checks": ["A model of a step in thermal atomic layer etching. Materials and reagents are varied systematically, so this pair needn't be a known or workable etch. A star marks what is bound to the surface. Each gas is the one written molecule, though some would condense or form dimers, as those of Al and Ga do strongly. Plane-wave PAW DFT on slabs in the DFT code, with no zero-point terms. A learned potential proposed the structures, r²SCAN+rVV10 converged them, and any other method is a single point on those. This sort missed our check against the temperatures at which chlorosilanes begin to exchange Cl for F on fluoride powders, which tests only an order. Over 14 cases, the path's highest point over the free reagent in r²SCAN+rVV10 put 16 of 22 like pairs (73%) in the measured order, where the mark was 75% and chance gives 50%. No other reagent or sort of surface was tested. Si(CH₃)₄, which doesn't react, lay above SiCl₄ on 5 of the 5 fluorides that have both values, where the mark was 5 of 6. No single step's measured barrier was found. RPBE has no dispersion term, so can put a state that dispersion binds, as it does a large adsorbed molecule, far too high. The methods' agreement is therefore also counted without it. A search with twice the effort and another seed led DFT to a highest saddle or a product over 0.1 eV lower in 8 of 28 repeated cases (by up to 1.19 eV), and to another sort of outcome in 3. On bare oxides alone, it found a lower one in 4 of 7. "], "members": [{"member": "Br", "note": "F* + SiBr(CH₃)₃ → Br* + SiF(CH₃)₃. Si goes to a terminal F that isn't bonded to that Ga atom. Once the gas had left, the ligand moved to another atom. It's on the prepared surface, which can rebuild to a lower form. Its own record lists a doubt.", "r²SCAN+rVV10": 0.52, "HSE06-D3(BJ)": 0.51, "rev-vdW-DF2": 0.47, "RPBE": 0.45, "ωB97M-V": 0.5}, {"member": "CH₃", "note": "F* + Si(CH₃)₄ → CH₃* + SiF(CH₃)₃. Si goes to a terminal F that isn't bonded to that Ga atom. In r²SCAN+rVV10 this path's own products lie 0.2 eV above the saddle. It's on the prepared surface, which can rebuild to a lower form. Its own record lists a doubt.", "r²SCAN+rVV10": 0.65, "HSE06-D3(BJ)": 0.68, "rev-vdW-DF2": 0.51, "RPBE": 0.44, "ωB97M-V": 0.51}, {"member": "Cl", "note": "F* + SiCl(CH₃)₃ → Cl* + SiF(CH₃)₃. Si goes to a terminal F that isn't bonded to that Ga atom. Once the gas had left, the ligand moved to another atom. It's on the prepared surface, which can rebuild to a lower form. Its own record lists a doubt.", "r²SCAN+rVV10": 0.49, "HSE06-D3(BJ)": 0.5, "rev-vdW-DF2": 0.47, "RPBE": 0.56, "ωB97M-V": 0.46}, {"member": "NMe₂", "note": "F* + Si(CH₃)₃(NMe₂) → NMe₂* + SiF(CH₃)₃. NMe₂ is dimethylamide. Si goes to a bridging F of the same Ga atom. It's on the prepared surface, which can rebuild to a lower form. Its own record lists a doubt.", "r²SCAN+rVV10": 1.03, "HSE06-D3(BJ)": 0.97, "rev-vdW-DF2": 1.03, "RPBE": 1.08}], "agreement": {"margin": 0.03, "all methods but RPBE": {"on_each_member's_sign": {"agree": 4, "disagree": 0}, "on_each_pair's_order": {"agree": 4, "disagree": 0, "too_close_to_tell": 2}}, "all methods": {"on_each_member's_sign": {"agree": 4, "disagree": 0}, "on_each_pair's_order": {"agree": 3, "disagree": 2, "too_close_to_tell": 1}}, "HSE06-D3(BJ) against r²SCAN+rVV10": {"on_each_member's_sign": {"agree": 4, "disagree": 0}, "on_each_pair's_order": {"agree": 5, "disagree": 0, "too_close_to_tell": 1}, "mean_difference": -0.0075, "mean_absolute_difference_as_percent_of_the_mean_size": 4.1, "mean_absolute_difference_in_changes_between_members_as_percent_of_their_mean_size": 16.6}, "rev-vdW-DF2 against r²SCAN+rVV10": {"on_each_member's_sign": {"agree": 4, "disagree": 0}, "on_each_pair's_order": {"agree": 5, "disagree": 0, "too_close_to_tell": 1}, "mean_difference": -0.0525, "mean_absolute_difference_as_percent_of_the_mean_size": 7.8, "mean_absolute_difference_in_changes_between_members_as_percent_of_their_mean_size": 25.7}, "ωB97M-V against r²SCAN+rVV10": {"on_each_member's_sign": {"agree": 3, "disagree": 0}, "on_each_pair's_order": {"agree": 1, "disagree": 0, "too_close_to_tell": 2}, "mean_difference": -0.0633, "mean_absolute_difference_as_percent_of_the_mean_size": 11.4, "mean_absolute_difference_in_changes_between_members_as_percent_of_their_mean_size": 75.0}, "RPBE against r²SCAN+rVV10": {"on_each_member's_sign": {"agree": 4, "disagree": 0}, "on_each_pair's_order": {"agree": 3, "disagree": 1, "too_close_to_tell": 2}, "mean_difference": -0.04, "mean_absolute_difference_as_percent_of_the_mean_size": 14.9, "mean_absolute_difference_in_changes_between_members_as_percent_of_their_mean_size": 54.9}}}, {"quantity": "the largest rise on the whole way from the reactants to the products, any desorption included, in eV", "methods_and_checks": ["A model of a step in thermal atomic layer etching. Materials and reagents are varied systematically, so this pair needn't be a known or workable etch. A star marks what is bound to the surface. Each gas is the one written molecule, though some would condense or form dimers, as those of Al and Ga do strongly. Plane-wave PAW DFT on slabs in the DFT code, with no zero-point terms. A learned potential proposed the structures, r²SCAN+rVV10 converged them, and any other method is a single point on those. This sort missed our check against the temperatures at which chlorosilanes begin to exchange Cl for F on fluoride powders, which tests only an order. Over 14 cases, the path's highest point over the free reagent in r²SCAN+rVV10 put 16 of 22 like pairs (73%) in the measured order, where the mark was 75% and chance gives 50%. No other reagent or sort of surface was tested. Si(CH₃)₄, which doesn't react, lay above SiCl₄ on 5 of the 5 fluorides that have both values, where the mark was 5 of 6. No single step's measured barrier was found. RPBE has no dispersion term, so can put a state that dispersion binds, as it does a large adsorbed molecule, far too high. The methods' agreement is therefore also counted without it. A search with twice the effort and another seed led DFT to a highest saddle or a product over 0.1 eV lower in 8 of 28 repeated cases (by up to 1.19 eV), and to another sort of outcome in 3. On bare oxides alone, it found a lower one in 4 of 7. "], "members": [{"member": "Br", "note": "F* + SiBr(CH₃)₃ → Br* + SiF(CH₃)₃. Si goes to a terminal F that isn't bonded to that Ga atom. Once the gas had left, the ligand moved to another atom. It's on the prepared surface, which can rebuild to a lower form. In r²SCAN+rVV10 it is the leaving molecule's desorption (with any later settling of the surface), after the exchange, from the most strongly bound state that a separate search found, into which no path was calculated. Along the path alone it's 0.58 eV. Its own record lists a doubt.", "r²SCAN+rVV10": 1.18, "HSE06-D3(BJ)": 1.08, "rev-vdW-DF2": 0.89, "RPBE": 0.65, "ωB97M-V": 1.17}, {"member": "CH₃", "note": "F* + Si(CH₃)₄ → CH₃* + SiF(CH₃)₃. Si goes to a terminal F that isn't bonded to that Ga atom. In r²SCAN+rVV10 this path's own products lie 0.2 eV above the saddle. It's on the prepared surface, which can rebuild to a lower form. Its path ends far above the lowest product."}, {"member": "Cl", "note": "F* + SiCl(CH₃)₃ → Cl* + SiF(CH₃)₃. Si goes to a terminal F that isn't bonded to that Ga atom. Once the gas had left, the ligand moved to another atom. It's on the prepared surface, which can rebuild to a lower form. In r²SCAN+rVV10 it is the leaving molecule's desorption (with any later settling of the surface), after the exchange, from the most strongly bound state that a separate search found, into which no path was calculated. Along the path alone it's 0.64 eV. Its own record lists a doubt.", "r²SCAN+rVV10": 1.28, "HSE06-D3(BJ)": 1.17, "rev-vdW-DF2": 0.98, "RPBE": 0.77, "ωB97M-V": 1.26}, {"member": "NMe₂", "note": "F* + Si(CH₃)₃(NMe₂) → NMe₂* + SiF(CH₃)₃. NMe₂ is dimethylamide. Si goes to a bridging F of the same Ga atom. A rearrangement probably hides the desorption's cost, so it may be far too low. It's on the prepared surface, which can rebuild to a lower form. Its own record lists a doubt.", "r²SCAN+rVV10": 1.03, "HSE06-D3(BJ)": 0.97, "rev-vdW-DF2": 1.03, "RPBE": 1.08}], "agreement": {"margin": 0.03, "all methods but RPBE": {"on_each_member's_sign": {"agree": 3, "disagree": 0}, "on_each_pair's_order": {"agree": 1, "disagree": 2}}, "all methods": {"on_each_member's_sign": {"agree": 3, "disagree": 0}, "on_each_pair's_order": {"agree": 1, "disagree": 2}}, "HSE06-D3(BJ) against r²SCAN+rVV10": {"on_each_member's_sign": {"agree": 3, "disagree": 0}, "on_each_pair's_order": {"agree": 3, "disagree": 0}, "mean_difference": -0.09, "mean_absolute_difference_as_percent_of_the_mean_size": 7.7, "mean_absolute_difference_in_changes_between_members_as_percent_of_their_mean_size": 20.0}, "rev-vdW-DF2 against r²SCAN+rVV10": {"on_each_member's_sign": {"agree": 3, "disagree": 0}, "on_each_pair's_order": {"agree": 1, "disagree": 2}, "mean_difference": -0.197, "mean_absolute_difference_as_percent_of_the_mean_size": 16.9, "mean_absolute_difference_in_changes_between_members_as_percent_of_their_mean_size": 120.0}, "ωB97M-V against r²SCAN+rVV10": {"on_each_member's_sign": {"agree": 2, "disagree": 0}, "on_each_pair's_order": {"agree": 1, "disagree": 0}, "mean_difference": -0.015, "mean_absolute_difference_as_percent_of_the_mean_size": 1.2, "mean_absolute_difference_in_changes_between_members_as_percent_of_their_mean_size": 10.0}, "RPBE against r²SCAN+rVV10": {"on_each_member's_sign": {"agree": 3, "disagree": 0}, "on_each_pair's_order": {"agree": 1, "disagree": 2}, "mean_difference": -0.33, "mean_absolute_difference_as_percent_of_the_mean_size": 31.2, "mean_absolute_difference_in_changes_between_members_as_percent_of_their_mean_size": 232.0}}}, {"quantity": "the saddle's energy from the gas, in eV", "methods_and_checks": ["A model of a step in thermal atomic layer etching. Materials and reagents are varied systematically, so this pair needn't be a known or workable etch. A star marks what is bound to the surface. Each gas is the one written molecule, though some would condense or form dimers, as those of Al and Ga do strongly. Plane-wave PAW DFT on slabs in the DFT code, with no zero-point terms. A learned potential proposed the structures, r²SCAN+rVV10 converged them, and any other method is a single point on those. This sort missed our check against the temperatures at which chlorosilanes begin to exchange Cl for F on fluoride powders, which tests only an order. Over 14 cases, the path's highest point over the free reagent in r²SCAN+rVV10 put 16 of 22 like pairs (73%) in the measured order, where the mark was 75% and chance gives 50%. No other reagent or sort of surface was tested. Si(CH₃)₄, which doesn't react, lay above SiCl₄ on 5 of the 5 fluorides that have both values, where the mark was 5 of 6. No single step's measured barrier was found. RPBE has no dispersion term, so can put a state that dispersion binds, as it does a large adsorbed molecule, far too high. The methods' agreement is therefore also counted without it. A search with twice the effort and another seed led DFT to a highest saddle or a product over 0.1 eV lower in 8 of 28 repeated cases (by up to 1.19 eV), and to another sort of outcome in 3. On bare oxides alone, it found a lower one in 4 of 7. "], "members": [{"member": "Br", "note": "F* + SiBr(CH₃)₃ → Br* + SiF(CH₃)₃. Si goes to a terminal F that isn't bonded to that Ga atom. Once the gas had left, the ligand moved to another atom. It's on the prepared surface, which can rebuild to a lower form. Its own record lists a doubt.", "r²SCAN+rVV10": -0.56, "HSE06-D3(BJ)": -0.54, "rev-vdW-DF2": -0.4, "RPBE": 0.65, "ωB97M-V": -0.55}, {"member": "CH₃", "note": "F* + Si(CH₃)₄ → CH₃* + SiF(CH₃)₃. Si goes to a terminal F that isn't bonded to that Ga atom. In r²SCAN+rVV10 this path's own products lie 0.2 eV above the saddle. It's on the prepared surface, which can rebuild to a lower form. Its own record lists a doubt.", "r²SCAN+rVV10": -0.19, "HSE06-D3(BJ)": -0.16, "rev-vdW-DF2": -0.08, "RPBE": 0.92, "ωB97M-V": -0.19}, {"member": "Cl", "note": "F* + SiCl(CH₃)₃ → Cl* + SiF(CH₃)₃. Si goes to a terminal F that isn't bonded to that Ga atom. Once the gas had left, the ligand moved to another atom. It's on the prepared surface, which can rebuild to a lower form. Its own record lists a doubt.", "r²SCAN+rVV10": -0.57, "HSE06-D3(BJ)": -0.49, "rev-vdW-DF2": -0.36, "RPBE": 0.77, "ωB97M-V": -0.56}, {"member": "NMe₂", "note": "F* + Si(CH₃)₃(NMe₂) → NMe₂* + SiF(CH₃)₃. NMe₂ is dimethylamide. Si goes to a bridging F of the same Ga atom. It's on the prepared surface, which can rebuild to a lower form. Its own record lists a doubt.", "r²SCAN+rVV10": -0.82, "HSE06-D3(BJ)": -0.73, "rev-vdW-DF2": -0.52, "RPBE": 1.02}], "agreement": {"margin": 0.03, "all methods but RPBE": {"on_each_member's_sign": {"agree": 4, "disagree": 0}, "on_each_pair's_order": {"agree": 5, "disagree": 0, "too_close_to_tell": 1}}, "all methods": {"on_each_member's_sign": {"agree": 0, "disagree": 4}, "on_each_pair's_order": {"agree": 2, "disagree": 3, "too_close_to_tell": 1}}, "HSE06-D3(BJ) against r²SCAN+rVV10": {"on_each_member's_sign": {"agree": 4, "disagree": 0}, "on_each_pair's_order": {"agree": 5, "disagree": 0, "too_close_to_tell": 1}, "mean_difference": 0.055, "mean_absolute_difference_as_percent_of_the_mean_size": 10.3, "mean_absolute_difference_in_changes_between_members_as_percent_of_their_mean_size": 13.7}, "rev-vdW-DF2 against r²SCAN+rVV10": {"on_each_member's_sign": {"agree": 4, "disagree": 0}, "on_each_pair's_order": {"agree": 5, "disagree": 0, "too_close_to_tell": 1}, "mean_difference": 0.195, "mean_absolute_difference_as_percent_of_the_mean_size": 36.4, "mean_absolute_difference_in_changes_between_members_as_percent_of_their_mean_size": 32.6}, "ωB97M-V against r²SCAN+rVV10": {"on_each_member's_sign": {"agree": 3, "disagree": 0}, "on_each_pair's_order": {"agree": 2, "disagree": 0, "too_close_to_tell": 1}, "mean_difference": 0.00667, "mean_absolute_difference_as_percent_of_the_mean_size": 1.5, "mean_absolute_difference_in_changes_between_members_as_percent_of_their_mean_size": 2.6}, "RPBE against r²SCAN+rVV10": {"on_each_member's_sign": {"agree": 0, "disagree": 4}, "on_each_pair's_order": {"agree": 2, "disagree": 3, "too_close_to_tell": 1}, "mean_difference": 1.38, "mean_absolute_difference_as_percent_of_the_mean_size": 257.0, "mean_absolute_difference_in_changes_between_members_as_percent_of_their_mean_size": 122.1}}}, {"quantity": "the adsorption energy, in eV", "methods_and_checks": ["A model of a step in thermal atomic layer etching. Materials and reagents are varied systematically, so this pair needn't be a known or workable etch. A star marks what is bound to the surface. Each gas is the one written molecule, though some would condense or form dimers, as those of Al and Ga do strongly. Plane-wave PAW DFT on slabs in the DFT code, with no zero-point terms. A learned potential proposed the structures, r²SCAN+rVV10 converged them, and any other method is a single point on those. This sort missed our check against the temperatures at which chlorosilanes begin to exchange Cl for F on fluoride powders, which tests only an order. Over 14 cases, the path's highest point over the free reagent in r²SCAN+rVV10 put 16 of 22 like pairs (73%) in the measured order, where the mark was 75% and chance gives 50%. No other reagent or sort of surface was tested. Si(CH₃)₄, which doesn't react, lay above SiCl₄ on 5 of the 5 fluorides that have both values, where the mark was 5 of 6. No single step's measured barrier was found. RPBE has no dispersion term, so can put a state that dispersion binds, as it does a large adsorbed molecule, far too high. The methods' agreement is therefore also counted without it. A search with twice the effort and another seed led DFT to a highest saddle or a product over 0.1 eV lower in 8 of 28 repeated cases (by up to 1.19 eV), and to another sort of outcome in 3. On bare oxides alone, it found a lower one in 4 of 7. "], "members": [{"member": "Br", "note": "F* + SiBr(CH₃)₃ → Br* + SiF(CH₃)₃. Once the gas had left, the ligand moved to another atom. It's on the prepared surface, which can rebuild to a lower form. Its own record lists a doubt.", "r²SCAN+rVV10": -1.09, "HSE06-D3(BJ)": -1.04, "rev-vdW-DF2": -0.87, "RPBE": 0.2, "ωB97M-V": -1.05}, {"member": "CH₃", "note": "F* + Si(CH₃)₄ → CH₃* + SiF(CH₃)₃. It's on the prepared surface, which can rebuild to a lower form. Its own record lists a doubt.", "r²SCAN+rVV10": -0.84, "HSE06-D3(BJ)": -0.84, "rev-vdW-DF2": -0.59, "RPBE": 0.48, "ωB97M-V": -0.7}, {"member": "Cl", "note": "F* + SiCl(CH₃)₃ → Cl* + SiF(CH₃)₃. Once the gas had left, the ligand moved to another atom. It's on the prepared surface, which can rebuild to a lower form. Its own record lists a doubt.", "r²SCAN+rVV10": -1.06, "HSE06-D3(BJ)": -0.99, "rev-vdW-DF2": -0.83, "RPBE": 0.21, "ωB97M-V": -1.03}, {"member": "NMe₂", "note": "F* + Si(CH₃)₃(NMe₂) → NMe₂* + SiF(CH₃)₃. NMe₂ is dimethylamide. It's on the prepared surface, which can rebuild to a lower form. Its own record lists a doubt.", "r²SCAN+rVV10": -1.85, "HSE06-D3(BJ)": -1.71, "rev-vdW-DF2": -1.55, "RPBE": -0.05}], "agreement": {"margin": 0.03, "all methods but RPBE": {"on_each_member's_sign": {"agree": 4, "disagree": 0}, "on_each_pair's_order": {"agree": 5, "disagree": 0, "too_close_to_tell": 1}}, "all methods": {"on_each_member's_sign": {"agree": 1, "disagree": 3}, "on_each_pair's_order": {"agree": 5, "disagree": 0, "too_close_to_tell": 1}}, "HSE06-D3(BJ) against r²SCAN+rVV10": {"on_each_member's_sign": {"agree": 4, "disagree": 0}, "on_each_pair's_order": {"agree": 5, "disagree": 0, "too_close_to_tell": 1}, "mean_difference": 0.065, "mean_absolute_difference_as_percent_of_the_mean_size": 5.4, "mean_absolute_difference_in_changes_between_members_as_percent_of_their_mean_size": 14.4}, "rev-vdW-DF2 against r²SCAN+rVV10": {"on_each_member's_sign": {"agree": 4, "disagree": 0}, "on_each_pair's_order": {"agree": 5, "disagree": 0, "too_close_to_tell": 1}, "mean_difference": 0.25, "mean_absolute_difference_as_percent_of_the_mean_size": 20.7, "mean_absolute_difference_in_changes_between_members_as_percent_of_their_mean_size": 8.5}, "ωB97M-V against r²SCAN+rVV10": {"on_each_member's_sign": {"agree": 3, "disagree": 0}, "on_each_pair's_order": {"agree": 2, "disagree": 0, "too_close_to_tell": 1}, "mean_difference": 0.07, "mean_absolute_difference_as_percent_of_the_mean_size": 7.0, "mean_absolute_difference_in_changes_between_members_as_percent_of_their_mean_size": 44.0}, "RPBE against r²SCAN+rVV10": {"on_each_member's_sign": {"agree": 1, "disagree": 3}, "on_each_pair's_order": {"agree": 5, "disagree": 0, "too_close_to_tell": 1}, "mean_difference": 1.42, "mean_absolute_difference_as_percent_of_the_mean_size": 117.4, "mean_absolute_difference_in_changes_between_members_as_percent_of_their_mean_size": 52.9}}}, {"quantity": "the reaction energy, in eV", "methods_and_checks": ["A model of a step in thermal atomic layer etching. Materials and reagents are varied systematically, so this pair needn't be a known or workable etch. A star marks what is bound to the surface. Each gas is the one written molecule, though some would condense or form dimers, as those of Al and Ga do strongly. Plane-wave PAW DFT on slabs in the DFT code, with no zero-point terms. A learned potential proposed the structures, r²SCAN+rVV10 converged them, and any other method is a single point on those. This sort missed our check against the temperatures at which chlorosilanes begin to exchange Cl for F on fluoride powders, which tests only an order. Over 14 cases, the path's highest point over the free reagent in r²SCAN+rVV10 put 16 of 22 like pairs (73%) in the measured order, where the mark was 75% and chance gives 50%. No other reagent or sort of surface was tested. Si(CH₃)₄, which doesn't react, lay above SiCl₄ on 5 of the 5 fluorides that have both values, where the mark was 5 of 6. No single step's measured barrier was found. RPBE has no dispersion term, so can put a state that dispersion binds, as it does a large adsorbed molecule, far too high. The methods' agreement is therefore also counted without it. A search with twice the effort and another seed led DFT to a highest saddle or a product over 0.1 eV lower in 8 of 28 repeated cases (by up to 1.19 eV), and to another sort of outcome in 3. On bare oxides alone, it found a lower one in 4 of 7. "], "members": [{"member": "Br", "note": "F* + SiBr(CH₃)₃ → Br* + SiF(CH₃)₃. It's on the prepared surface, which can rebuild to a lower form. The surface after is in the lowest form that was found with the ligand on that atom, and not the path's own. Its own record lists a doubt.", "r²SCAN+rVV10": -1.01, "rev-vdW-DF2": -0.98, "RPBE": -0.75, "HSE06-D3(BJ)": -1.09, "ωB97M-V": -0.99}, {"member": "CH₃", "note": "F* + Si(CH₃)₄ → CH₃* + SiF(CH₃)₃. It's on the prepared surface, which can rebuild to a lower form. The surface after is in the lowest form that was found with the ligand on that atom, and not the path's own. In that form, 3 of the surface's own F have gone to new sites, and that state's energy includes this, on which the methods can differ much. Its own record lists a doubt.", "r²SCAN+rVV10": -0.64, "rev-vdW-DF2": -0.83, "RPBE": -1.0, "HSE06-D3(BJ)": -0.86, "ωB97M-V": -0.64}, {"member": "Cl", "note": "F* + SiCl(CH₃)₃ → Cl* + SiF(CH₃)₃. It's on the prepared surface, which can rebuild to a lower form. The surface after is in the lowest form that was found with the ligand on that atom, and not the path's own. Its own record lists a doubt.", "r²SCAN+rVV10": -0.78, "rev-vdW-DF2": -0.74, "RPBE": -0.56, "HSE06-D3(BJ)": -0.83, "ωB97M-V": -0.77}, {"member": "NMe₂", "note": "F* + Si(CH₃)₃(NMe₂) → NMe₂* + SiF(CH₃)₃. NMe₂ is dimethylamide. It's on the prepared surface, which can rebuild to a lower form. Its own record lists a doubt.", "r²SCAN+rVV10": -1.55, "HSE06-D3(BJ)": -1.53, "rev-vdW-DF2": -1.56, "RPBE": -1.12}], "agreement": {"margin": 0.03, "all methods but RPBE": {"on_each_member's_sign": {"agree": 4, "disagree": 0}, "on_each_pair's_order": {"agree": 5, "disagree": 1}}, "all methods": {"on_each_member's_sign": {"agree": 4, "disagree": 0}, "on_each_pair's_order": {"agree": 4, "disagree": 2}}, "rev-vdW-DF2 against r²SCAN+rVV10": {"on_each_member's_sign": {"agree": 4, "disagree": 0}, "on_each_pair's_order": {"agree": 5, "disagree": 1}, "mean_difference": -0.0325, "mean_absolute_difference_as_percent_of_the_mean_size": 6.8, "mean_absolute_difference_in_changes_between_members_as_percent_of_their_mean_size": 24.7}, "HSE06-D3(BJ) against r²SCAN+rVV10": {"on_each_member's_sign": {"agree": 4, "disagree": 0}, "on_each_pair's_order": {"agree": 5, "disagree": 0, "too_close_to_tell": 1}, "mean_difference": -0.0825, "mean_absolute_difference_as_percent_of_the_mean_size": 9.3, "mean_absolute_difference_in_changes_between_members_as_percent_of_their_mean_size": 25.3}, "ωB97M-V against r²SCAN+rVV10": {"on_each_member's_sign": {"agree": 3, "disagree": 0}, "on_each_pair's_order": {"agree": 3, "disagree": 0}, "mean_difference": 0.01, "mean_absolute_difference_as_percent_of_the_mean_size": 1.2, "mean_absolute_difference_in_changes_between_members_as_percent_of_their_mean_size": 5.4}, "RPBE against r²SCAN+rVV10": {"on_each_member's_sign": {"agree": 4, "disagree": 0}, "on_each_pair's_order": {"agree": 4, "disagree": 2}, "mean_difference": 0.137, "mean_absolute_difference_as_percent_of_the_mean_size": 31.9, "mean_absolute_difference_in_changes_between_members_as_percent_of_their_mean_size": 81.4}}}]}